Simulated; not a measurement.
{"reaction": "BH2(OH) → BH + H2O", "what": "Reductive elimination of H–OH from hydroxyborane, in the gas", "ligands": {"OH": "hydroxo"}, "about": "Each species is calculated as one uncharged molecule in vacuum, in its lowest form found, whatever its form in a real solid, liquid or vapour. Molecules are chosen to fill series, and some have never been made.", "series": ["Reductive elimination of H–OH from MH2(OH), in the gas", "Reductive elimination of H–X from BH2X, in the gas"], "method": {"program": "The DFT code, in Gaussian basis sets, with all electrons and scalar relativity (X2C).", "structures": "Shapes, conformers and spins were searched with the learned potential OrbMol-v2. The lowest few of each spin were then relaxed in PBE0-D3(BJ), which also gave the harmonic vibrations. That used x2c-TZVPPall on C and H, and the energies' basis on other atoms.", "energies": "Single points on those structures, each with a search for lower electronic states, in x2c-TZVPPall (quadruple zeta from K on) with added diffuse functions, and with no counterpoise correction. Open shells are unrestricted, and so is a singlet where that lowers it. Each species has the spin that is lowest in ωB97M-V, which is the main method. ωB97M(2) is a double hybrid.", "CCSD(T)": "On restricted Hartree–Fock orbitals, in x2c-TZVPPall, plus MP2's change on going to x2c-QZVPPall with added diffuse functions. Hf to Hg instead have cc-pwCVTZ-PP and cc-pwCVQZ-PP, with core potentials. The valence is correlated, with any shells just under it, and the rest is frozen. It isn't extrapolated to a complete basis.", "thermal_terms": "An ideal gas at 1 bar, of rigid rotors with PBE0-D3(BJ)'s unscaled harmonic vibrations. The entropy of modes under about 100 cm⁻¹ is damped by Grimme's formula. Only one conformer counts, so entropies and free energies of floppy molecules are rough. All the methods share these terms, and the spin–orbit shift.", "charges_and_bond_orders": "Intrinsic charges and spin populations come from the DFT code's own form of intrinsic atomic orbitals, and bond orders are Wiberg–Mayer indices in similar orbitals.", "spin_orbit_coupling": "Only degenerate radicals' first-order lowering is counted, from their PBE0 orbitals, or for a free atom from the DFT code's built-in PBE atom."}, "check_against_measurements": "This reaction counts as unchecked, as the check had too few cases like it. On 16 measured enthalpies of reductive elimination (of H2, CH4, SiH4 or a halogen, mostly from groups 13 and 14), ωB97M-V is off by a mean of 11 kJ/mol (3.7%), and passes the marks that were set beforehand.", "check_of_the_search": "Of 139 random reactions that were searched again, with 2.5 times the effort and other random starts, 0 of 263 species and 2 of 32 saddles came out over 4 kJ/mol lower. The largest fall in a barrier was 41 kJ/mol (13%). The reaction enthalpies moved by a mean of 0.1 kJ/mol (0.04%). That leaves out 1 whose repeat hadn't ended.", "doubts": ["Some of these results are doubtful; see the notes after them."], "products_less_reactants": {"enthalpy_at_298_K_kJ_per_mol": {"ωB97M-V": 487.9, "PBE0-D3(BJ)": 505.4, "r²SCAN-D4": 509.5, "ωB97M(2)": 492.6, "CCSD(T)": 468.2}, "agreement": "The 5 values agree on its sign. They span 41 kJ/mol, or 8% of ωB97M-V's.", "its_parts_kJ_per_mol": {"ωB97M-V electronic energy": 502.2, "spin–orbit shift": 0.0, "PBE0-D3(BJ) zero-point energy": -22.4, "heating to 298 K": 8.1}, "PBE0-D3(BJ)_entropy_at_298_K_J_per_mol_K": 130, "ωB97M-V_Gibbs_energy_at_1_bar_kJ_per_mol": {"298 K": 449, "500 K": 422, "700 K": 395}, "D3(BJ)_dispersion's_part_of_PBE0's_value_kJ_per_mol": 1.7}, "barrier": {"path": "One step, in the reactant's spin, in which a hydrogen moves from the centre to the ligand, which leaves. No other mechanism was searched, and one may be faster.", "search": "It's the lowest found in 16 tries with the learned potential OrbMol-v2, refined in PBE0-D3(BJ). It was followed downhill to both sides in PBE0-D3(BJ) too.", "check_against_measurements": "This reaction counts as unchecked, as the check had too few cases like it. A check on 9 measured activation energies (of β-hydride elimination from alkyls of B, Al and Ga, and of the decay of SiH4, Si2H6 and GeH4) missed its marks, as only 5 gave a saddle in PBE0. With ωB97M-V added for such saddles, 9 of the same cases give one, and ωB97M-V is off by a mean of 10 kJ/mol (6.3%), and most on Si2H6, whose saddle lies under its products. Its changes between like molecules are 83% off, and too few are clear for a verdict.", "notes": ["In enthalpy the saddle lies below the separate products, so parting those takes more than this barrier."], "from_the_separate_reactants_to_the_saddle_without_tunnelling": {"enthalpy_at_298_K_kJ_per_mol": {"ωB97M-V": 468.4, "PBE0-D3(BJ)": 468.6, "r²SCAN-D4": 467.0, "ωB97M(2)": 479.0, "CCSD(T)": 470.9}, "agreement": "The 5 values agree on its sign. They span 12 kJ/mol, or 3% of ωB97M-V's.", "its_parts_kJ_per_mol": {"ωB97M-V electronic energy": 485.4, "spin–orbit shift": 0.0, "PBE0-D3(BJ) zero-point energy": -18.1, "heating to 298 K": 1.1}, "PBE0-D3(BJ)_entropy_at_298_K_J_per_mol_K": 12, "ωB97M-V_Gibbs_energy_at_1_bar_kJ_per_mol": {"298 K": 465, "500 K": 462, "700 K": 459}, "D3(BJ)_dispersion's_part_of_PBE0's_value_kJ_per_mol": -0.4}, "saddle_in_PBE0-D3(BJ)": {"imaginary_wavenumber_cm⁻¹": 1296, "breaking": [{"bond": "B–H", "length_Å": 1.567, "order": 0.35}, {"bond": "B–O", "length_Å": 1.571, "order": 0.91}], "forming": [{"bond": "O–H", "length_Å": 1.057, "order": 0.5}], "moving_hydrogen's_intrinsic_charge_e": 0.38, "centre's_intrinsic_charge_e": -0.17, "atoms_Å": "B 0.000 0.000 0.000; H -0.301 -1.096 0.419; H -0.123 1.516 0.376; O -1.032 1.024 0.597; H -1.361 0.935 1.512"}}, "rates": {"method": "Transition-state theory for this one path, with no tunnelling or recrossing. It's capped where the step or its reverse would outrun the collisions of hard spheres 5 Å across. It's the forward rate alone, in the high-pressure limit, so a small molecule at a reactor's pressure can be far slower, and a surface far faster. The rates aren't checked against measurements, and an error of 10 kJ/mol changes one 8-fold at 300 °C. The methods share their entropies, whose error can be tenfold too, and isn't in the spread.", "200 °C": {"log10_of_the_rate_per_s": {"ωB97M-V": -38.0, "PBE0-D3(BJ)": -38.8, "r²SCAN-D4": -39.2, "ωB97M(2)": -39.2, "CCSD(T)": -38.3}, "spread_across_methods_in_powers_of_ten": 1.2, "in_ωB97M-V": {"set_by": "the saddle", "ΔH_kJ_per_mol": 469, "log10_of_the_prefactor_of_exp(−ΔH/RT)_per_s": 13.8}}, "300 °C": {"log10_of_the_rate_per_s": {"ωB97M-V": -28.9, "PBE0-D3(BJ)": -29.0, "r²SCAN-D4": -29.4, "ωB97M(2)": -29.9, "CCSD(T)": -29.2}, "spread_across_methods_in_powers_of_ten": 1.0, "in_ωB97M-V": {"set_by": "the saddle", "ΔH_kJ_per_mol": 470, "log10_of_the_prefactor_of_exp(−ΔH/RT)_per_s": 13.9}}, "400 °C": {"log10_of_the_rate_per_s": {"ωB97M-V": -22.5, "PBE0-D3(BJ)": -22.5, "r²SCAN-D4": -22.5, "ωB97M(2)": -23.3, "CCSD(T)": -22.7}, "spread_across_methods_in_powers_of_ten": 0.8, "in_ωB97M-V": {"set_by": "the saddle", "ΔH_kJ_per_mol": 470, "log10_of_the_prefactor_of_exp(−ΔH/RT)_per_s": 14.0}}}, "species": [{"species": "BH2(OH)", "name": "hydroxyborane", "formula": "H3BO", "spin": "singlet", "starts_relaxed": {"by the learned potential": 24, "by DFT, until clearly higher": 3}, "in_PBE0-D3(BJ)": {"bonds_to_the_centre": [{"ligand": "H", "count": 2, "distances_Å": {"B–H": 1.195}, "bond_order": 0.97, "relaxed_force_constant_N_per_m": 376, "ligand's_intrinsic_charge_e": 0.01}, {"ligand": "OH", "count": 1, "distances_Å": {"B–O": 1.348}, "bond_order": 1.3, "relaxed_force_constant_N_per_m": 685, "ligand's_intrinsic_charge_e": -0.17}], "angles_degrees": {"H–B–H": [123], "H–B–O": [117, 121]}, "centre's_charge_e": {"intrinsic": 0.18, "Bader": 2.06}, "dipole_moment_D": 1.53, "highest_filled_level_eV": -8.88, "orbital_gap_eV": 8.33, "zero_point_energy_kJ_per_mol": 93.1, "entropy_at_298_K_J_per_mol_K": 230, "strongest_harmonic_infrared_bands_[cm⁻¹,km/mol]": [[782, 83], [1178, 116], [1383, 150], [2555, 102], [2657, 172]], "atoms_Å": "B 0.000 0.000 0.000; H 0.407 -1.119 -0.105; H -0.412 0.630 -0.935; O 0.020 0.541 1.235; H -0.316 1.438 1.266"}}, {"species": "BH", "name": "boron monohydride", "formula": "HB", "spin": "singlet", "spins_tried": ["singlet", "triplet"], "starts_relaxed": {"by the learned potential": 18, "by DFT, until clearly higher": 2}, "in_PBE0-D3(BJ)": {"bonds_to_the_centre": [{"ligand": "H", "count": 1, "distances_Å": {"B–H": 1.234}, "bond_order": 1.0, "relaxed_force_constant_N_per_m": 301, "ligand's_intrinsic_charge_e": 0.01}], "centre's_charge_e": {"intrinsic": -0.01, "Bader": 0.68}, "dipole_moment_D": 1.41, "highest_filled_level_eV": -6.81, "orbital_gap_eV": 4.51, "zero_point_energy_kJ_per_mol": 14.1, "entropy_at_298_K_J_per_mol_K": 172, "strongest_harmonic_infrared_bands_[cm⁻¹,km/mol]": [[2352, 261]], "atoms_Å": "B 0.000 0.000 0.000; H -0.679 0.553 0.870"}}, {"species": "H2O", "name": "water", "formula": "H2O", "smiles": "O", "spin": "singlet"}], "notes_on_the_results": {"doubts": ["The DFT code warned of the saddle in r²SCAN-D4 (changed spin, unstable start), so that method's value is less sure.", "The DFT code warned of BH in r²SCAN-D4 (unstable start), so that method's value is less sure."]}, "run_times": ["search over shapes, conformers and spins, with the learned potential OrbMol-v2, 3 runs (2 to 5 atoms): 12 to 17 s each on 4 vCPUs (AMD EPYC).", "PBE0-D3(BJ) relaxations and vibrations, in the DFT code, 3 runs (2 to 5 atoms): 7 to 34 s each on 4 vCPUs (AMD EPYC).", "single points in four functionals, with PBE0's charges and bond orders, in the DFT code, 4 runs (2 to 5 atoms): 13 to 49 s each on 4 vCPUs (AMD EPYC).", "CCSD(T) in a triple-zeta basis, and MP2 in a quadruple-zeta one, in the DFT code, 4 runs (2 to 5 atoms): 3 to 9 s each on 4 vCPUs (AMD EPYC).", "search for the saddle point, with the learned potential OrbMol-v2 (5 atoms): 53 s on 4 vCPUs (AMD EPYC).", "PBE0-D3(BJ) saddle search and vibrations, in the DFT code (5 atoms): 100 s on 4 vCPUs (AMD EPYC)."]}